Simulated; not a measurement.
{"formula": "Y3ScSb2", "space_group": "Ibam", "property": "plasma frequency and Fermi velocity", "method": {"name": "r²SCAN+rVV10", "program": "The DFT code and BoltzTraP2 26.3.1", "known_error": "In our tests on 28 metals, its plasma frequencies missed the measured ones by 13% in the median and were mostly too high, most of all in the magnets Fe and FeSn, at 1.7 and 2.6 times the measured."}, "notes": ["BoltzTraP2 interpolated the bands from 306 irreducible k-points. The sums over the Fermi surface are at 300 K, without spin–orbit coupling. The plasma frequency is Drude's, unscreened. All electrons are taken to have one mean free path λ, which isn't calculated. Correlations that make electrons heavier are left out.", "These are the figures of the magnetic order that is given, and can change much with that order."], "caution": "The crystal's structure or ground state is in some doubt; see the notes after the results.", "structure": {"cell": {"a": 6.209, "b": 16.628, "c": 6.217}, "sites": [["Y", "4a", 0, 0, 0.25], ["Y", "8j", 0.2497, 0.1756, 0], ["Sc", "4b", 0.5, 0, 0.25], ["Sb", "8j", 0.2442, 0.3635, 0]], "relaxed_in": "r²SCAN+rVV10", "starting_structure": "a calculated one from the Alexandria database"}, "values": {"plasma_frequency_eV": 2.83, "rms_fermi_velocity_1e5_m_per_s": 3.59, "resistivity_times_mean_free_path_1e-16_ohm_m2": 22.9, "lowest_plasma_frequency_eV": 1.46, "highest_plasma_frequency_eV": 3.35, "resistivity_times_mean_free_path_along_best_axis_1e-16_ohm_m2": 16.3, "resistivity_times_mean_free_path_along_worst_axis_1e-16_ohm_m2": 75.5, "spin_polarisation_of_current_percent": 8}, "ground_state": {"method": "r²SCAN+rVV10", "program": "dft", "energy_above_hull_meV_per_atom": 13, "magnetic_order": "ferromagnetic", "kind_of_order_is_decided_in_this_method": false}, "notes_on_the_results": {"notes": ["The plasma frequency is 3.35 eV along a, 3.26 along c and 1.46 along b, with a root mean square of 2.83.", "The resistivity times λ is 16.3 × 10⁻¹⁶ Ω m² along a, 17.8 along c and 75.5 along b, with a harmonic mean of 22.9.", "The mean plasma frequency is 2.08 eV for the majority spin and 1.91 eV for the minority spin, which add in squares. In these sums the two spins have 0.38 and 0.26 states per eV and atom, with root-mean-square velocities of 3.43 and 3.83 × 10⁵ m/s. With one relaxation time, the current's spin polarisation is 8%, in favour of the majority spin.", "The remaining notes are on the crystal's structure and ground state.", "The magnetic order is undecided, since the lowest states are too close to rank with confidence. DFT often gives a metal weak moments that the real one lacks, so this one's may not be real."]}, "run_times": {"this_property": ["r²SCAN+rVV10 single point with band energies, 5 runs (12 atoms, 256 k-points, spin-polarised): from 34 s (bands at 48 k-points) to 75 s (bands at 320 k-points) on 16 vCPUs (AMD EPYC), summing to 4.8 min.", "BoltzTraP2, band interpolation and Boltzmann transport, 3 runs (12 atoms, 13 bands): from 3 s (48 irreducible k-points) to 6 s (306 irreducible k-points) on 4 vCPUs (Intel Xeon), summing to 13 s.", "Together these used 78 vCPU-minutes."]}}